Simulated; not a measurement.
{"formula": "GaVF4", "space_group": "C2/c", "property": "electronic permittivity and Born charges", "method": {"name": "HSE06 perturbation theory, with the ions held, on the structure from r²SCAN+U (U = 1 eV on V), in its magnetic order", "program": "dft", "known_error": "In our tests of HSE06 on 15 magnetic insulators, beside four in which it gave no value or didn't finish, the electronic permittivity was typically 6% from the measured one, and no crystal's mean error was much over 10%, except in two compounds of Eu, whose values were 20 and 51% too high."}, "notes": ["The indices and the reflectance, at normal incidence, hold well below the gap and above the vibrations, and the polarisability is by Clausius and Mossotti's relation. A single permittivity is a mean over directions, and the single index and the reflectance follow from the mean electronic permittivity. The principal indices are listed lowest first, and the birefringence is their spread.", "Tensors have x along a and y in the plane of a and b, and a Born tensor is that of the atom at its site's listed position, with a row for each direction of the field. An element's sites are numbered in the structure's order.", "The structure's stability wasn't tested in HSE06.", "The remaining notes are on the crystal's structure and ground state.", "In our tests on five chlorides and bromides, the gap in r²SCAN with a U was up to 1.5 eV too narrow. We have tested no fluoride, whose gap may be several eV too narrow.", "r²SCAN+U can choose the wrong magnetic order, or give one to a crystal that really has none."], "caution": "The crystal's structure or ground state is in some doubt; see the notes after the results.", "values": {"electronic_permittivity": 3.19, "refractive_index": 1.79, "principal_refractive_indices": [1.76, 1.784, 1.813], "birefringence": 0.052, "reflectance_below_the_gap": 0.08, "electronic_polarisability_Å3_per_formula_unit": 8.35, "electronic_permittivity_tensor": [[3.26, 0, -0.07], [0, 3.18, 0], [-0.07, 0, 3.13]], "born_charges_e": [{"site": "Ga", "mean": 1.86, "tensor": [[1.84, 0, 0.03], [0, 2.13, 0], [0.02, 0, 1.61]]}, {"site": "V", "mean": 3.78, "tensor": [[4.28, 0.17, -0.05], [0.22, 3.74, -0.06], [-0.12, 0.39, 3.33]]}, {"site": "F1", "mean": -1.54, "tensor": [[-2.07, -0.65, -0.15], [-0.68, -1.54, -0.49], [-0.12, -0.61, -1.0]]}, {"site": "F2", "mean": -1.29, "tensor": [[-0.99, -0.27, 0.16], [-0.26, -1.4, 0.68], [0.17, 0.71, -1.47]]}]}, "structure": {"cell": {"a": 12.701, "b": 4.925, "c": 5.533, "beta": 106.62}, "sites": [["Ga", "4e", 0, 0.2427, 0.25], ["V", "4c", 0.25, 0.25, 0], ["F", "8f", 0.1053, 0.0995, 0.938], ["F", "8f", 0.206, 0.4458, 0.6677]], "relaxed_in": "r²SCAN+U (U = 1 eV on V)", "starting_structure": "a calculated one from the Alexandria database"}, "ground_state": {"method": "r²SCAN+U", "program": "dft", "energy_above_hull_meV_per_atom": 111, "magnetic_order": "ferromagnetic", "kind_of_order_is_decided_in_this_method": false}, "notes_on_the_results": {"notes": ["The remaining notes are on the crystal's structure and ground state.", "The magnetic order is undecided, since the lowest states are too close to rank with confidence.", "The gap depends on the order: in r²SCAN+U and on the same k-points, another state, with opposed spins and no net moment, has a gap that is 0.07 eV wider."]}, "run_times": {"this_property": ["HSE06 single point (12 atoms, 36 k-points, spin-polarised): 3.3 min on 16 vCPUs (Intel Xeon).", "HSE06 DFPT permittivity and Born charges with their ground state (12 atoms, 36 k-points, further k-points of its own for the field's response, spin-polarised): 8.6 min on 16 vCPUs (Intel Xeon).", "Together these used 3.2 vCPU-hours."]}}